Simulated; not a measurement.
{"formula": "TaC", "space_group": "Fm-3m", "property": "relaxed structure and ground state", "method": {"name": "PBE+D3", "program": "dft", "in_general": "The crystal is relaxed with density functional theory in a plane-wave PAW code, using PBE+D3, with spin. That is PBE, a GGA functional, with the D3(BJ) correction for dispersion forces. DFT starts from a learned potential's guess (PET-MAD or PET-OMat) where that lies near the starting structure, and from the starting structure too where the guess goes far. A few collinear magnetic orders are tried wherever a moment survives, and the relaxation keeps the starting symmetry unless such an order lowers it. All this is at 0 K, for perfectly ordered crystals, without zero-point energy, spin–orbit coupling or a Hubbard U."}, "values": {"volume_Å3_per_atom": 10.97, "density_g_per_cm3": 14.6, "formation_energy_eV_per_atom": -0.651, "band_gap_eV": 0.0, "magnetic_order": "none"}, "structure": {"cell": {"a": 4.444}, "sites": [["Ta", "4a", 0, 0, 0], ["C", "4b", 0.5, 0.5, 0.5]], "relaxed_in": "PBE+D3", "starting_structure": "a measured one from the Crystallography Open Database", "before_relaxation": {"space_group": "Fm-3m", "cell": {"a": 4.454}, "sites": [["Ta", "4a", 0, 0, 0], ["C", "4b", 0.5, 0.5, 0.5]]}}, "measured": ["Measured at an unlisted temperature: a = 4.454 Å (Wyckoff, Crystal Structures, volume 1, 1963; COD 9008731). The relaxed volume is 0.7% smaller."], "notes_on_the_results": {"notes": ["Relaxed TaC: space group Fm-3m, 2 atoms in the primitive cell, 10.97 Å³ per atom, 14.60 g/cm³", "Neighbours: Ta has 6 C at 2.22 Å and 12 Ta at 3.14 Å [TaC₆ octahedron]. C has 6 Ta at 2.22 Å.", "Formation energy: −0.651 eV per atom, from bcc Ta (space group Im-3m) and graphite (space group P6_3/mmc).", "Magnetism: no moments. No lower state came from starting with parallel spins.", "Band gap (PBE+D3): none, so it is a metal. The density of states at the Fermi level, averaged over about 0.1 eV, is 0.31 per eV per atom."]}, "run_times": {"this_calculation": ["PBE+D3 single point, 4 runs (2 atoms): from 1 s (7×7×7 k-mesh, spin-polarised) to 2 s (13×13×13 k-mesh, spin-polarised, light settings) on 4 vCPUs, summing to 5 s.", "PBE+D3 relaxation, 2 runs (2 atoms): 4 s (16×16×16 k-mesh, 5 steps) and 4 s (21×21×21 k-mesh, 4 steps) on 4 vCPUs.", "PBE+D3 single point with band energies (2 atoms, 2,000 k-points, bands at 298 k-points): 2 s on 4 vCPUs (Intel Xeon).", "s-dftd3, D3 dispersion energies at several volumes (2 atoms): 1 s on 4 vCPUs (AMD EPYC).", "Together these used 64 vCPU-seconds."]}}